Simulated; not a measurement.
{"formula": "Ca6N3IF2", "space_group": "P-3m1", "property": "band gap", "method": {"name": "HSE06, without phonons or spin–orbit coupling, but for the values that name the coupling", "program": "dft", "known_error": "In our tests on 150 semiconductors to which it gave 1 to 4 eV, HSE06 missed the measured gap by 0.3 eV on average, and was up to about 1 eV too narrow in ionic ones."}, "notes": ["The change that spin–orbit coupling makes to the gap is from HSE06 made self-consistent with it.", "In our tests on 16 gaps under 4 eV, HSE06 with the coupling was 0.2 eV narrower than measured on average, and it can be 1 eV narrower in an ionic crystal."], "values": {"band_gap_eV": 2.7, "gap_type": "direct", "valence_top_at": "Γ", "conduction_bottom_at": "Γ", "least_direct_gap_eV": 2.7, "band_gap_with_spin_orbit_eV": 2.33, "least_direct_gap_with_spin_orbit_eV": 2.33}, "structure": {"cell": {"a": 3.63, "c": 18.588}, "sites": [["Ca", "2c", 0, 0, 0.2346], ["Ca", "2d", "1/3", "2/3", 0.0659], ["Ca", "2d", "1/3", "2/3", 0.6336], ["N", "1a", 0, 0, 0], ["N", "2d", "1/3", "2/3", 0.3004], ["I", "1b", 0, 0, 0.5], ["F", "2d", "1/3", "2/3", 0.8498]], "relaxed_in": "r²SCAN", "starting_structure": "a calculated one, made by putting other elements into a structure from the Materials Project or the Crystallography Open Database and relaxing it with the learned potential PET-OMat"}, "ground_state": {"method": "r²SCAN", "program": "dft", "energy_above_hull_meV_per_atom": 28, "band_gap_eV": 2.22, "band_gap_with_spin_orbit_eV": 1.9, "magnetic_order": "none"}, "run_times": {"this_property": ["HSE06 single point with band energies (12 atoms, 98 k-points, bands at 4 k-points): 59 s on 16 vCPUs (Intel Xeon).", "HSE06 single point (12 atoms, 25 k-points): 11 s on 16 vCPUs (Intel Xeon).", "HSE06+SOC single point (12 atoms, 25 k-points): 57 s on 16 vCPUs (Intel Xeon).", "Together these used 34 vCPU-minutes."]}}